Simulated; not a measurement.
{"molecule": "WSF4", "what": "How tetrafluorosulfidotungsten ionises, takes up an electron and breaks into ions, in the gas", "formula": "F4SW", "about": "Each species is calculated as one molecule in vacuum, in its lowest form found. Molecules are chosen to fill series, and some have never been made.", "series": ["The ions of WSFₙ, in the gas", "Ions by the loss of S from WSFₙ, in the gas", "Ions by the loss of F from WSFₙ, in the gas"], "method": {"program": "PySCF 2.15.1, with density fitting. Our own code converges most of its orbitals, by direct minimisation, moves the atoms, and does some of its sums in a faster order.", "structures": "Relaxed in ωB97X-D3(BJ) and def2-TZVP (def2-SVP on C and H past 12 atoms), with core potentials beyond Kr, and with diffuse s and p functions for an anion. Differences of its forces gave the harmonic vibrations. Hirshfeld's charges and spins rest on spherical, spin-restricted Hartree–Fock atoms in their ground configurations, with fractional fillings.", "search": "A neutral's shapes, conformers and spins were searched with the learned potential OrbMol-v2, and then with DFT. Each ion was relaxed in its likely spins, first in def2-SVP, from the neutral's structure, from forms that the potential proposed and, with up to 8 atoms, from stretched and bent ones. It's the lowest form that any start reached, even if its bonds changed. Other isomers weren't searched for, and may lie lower.", "energies": "Differences of single points on those structures, with all electrons and scalar relativity (X2C), in x2c-TZVPPall with diffuse s, p and d functions (on H, x2c-TZVPall with a diffuse s). Each electronic state is the lowest found in ωB97X-D3(BJ), and the other methods start from it. Open shells are unrestricted, and so is a singlet where that was found to lower it. The main method is ωB97M-V, whose VV10 term is added after convergence, and B2GP-PLYP is a double hybrid. Each species has the spin that is lowest in ωB97M-V, unless all three other functionals put another lower. PBE0, and r²SCAN more so, tend to spread a hole or an extra electron too widely, which makes such ions too stable. An anion counts only if it holds its electron, in ωB97M-V and at its own structure, since the energy of one that doesn't depends on the basis.", "CCSD(T)": "On BHandHLYP's determinant of the same state, in x2c-QZVPPall with diffuse s to f functions (on H, x2c-TZVPPall with diffuse s and p). The empty orbitals are cut to the natural ones with fillings over about 10⁻⁴, and MP2 adds the rest. The valence is correlated, with the outer core of groups 1 to 12 and the filled d shell of groups 13 and 14. It isn't extrapolated to a complete basis.", "shared_terms": "Every method's value includes the same spin–orbit shift, from two-component X2C with Boettger's screening, in a split-valence basis, with 30% exact and 70% non-collinear Slater exchange, whose spin part is scaled where a transition metal's spin would otherwise change. In tests that scaling itself lowered a state by up to 0.14 eV (2% of an ionisation energy), and which states had it isn't recorded. The shift can also miss much of a degenerate level's lowering, which matters most in small radicals of heavy metals. Adiabatic values and thresholds are for 0 K, with the same unscaled zero-point energies. Vertical ones have none. An affinity is positive where the anion lies below the neutral.", "neutrals_whose_search_was_refined_in_PBE0-D3(BJ)_in_dft": ["WF4"]}, "checks_against_measurements": ["On 24 measured vertical ionisation energies of transition metals' compounds (d⁰ and d¹⁰ halides and oxides, metallocenes and two carbonyls), ωB97M-V is off by a mean of 0.22 eV (2.3%), which passes the limit of 5% that was set beforehand, as do its trends. It had no case like this one, so this counts as unchecked.", "On 23 measured adiabatic ionisation energies of transition metals' compounds (small oxides, carbonyls, Cp compounds and three monofluorides), ωB97M-V is off by a mean of 0.22 eV (2.9%), which passes the limit of 5% that was set beforehand, as do its trends. It had no case like this one, so this counts as unchecked.", "On 36 measured adiabatic electron affinities of transition metals' compounds (mostly oxides and carbonyls, with only two halides), ωB97M-V is off by a mean of 0.20 eV (9.8%), which passes the limit of 12% that was set beforehand, as do its trends. It had no case like this one, so this counts as unchecked.", "On 14 measured vertical detachment energies (two thirds of them of metal halides' closed-shell anions), ωB97M-V is off by a mean of 0.13 eV (2.7%), but that is too few to judge. It gave no value for 1 more. Its mean signed error is -2.0%, and its largest is 0.22 eV. Its differences between related molecules are 17% off, and 5 of the 5 that are clearly not zero have the right sign. The other methods' mean errors are PBE0-D3(BJ) 11.1% on 14, r²SCAN-D4 15.0% on 14, B2GP-PLYP-D3(BJ) 5.4% on 14, CCSD(T) 1.2% on 14.", "On 16 measured thresholds of dissociative ionisation (of halomethanes, three hydrides and three carbonyls), ωB97M-V is off by a mean of 0.25 eV (2.1%), which passes the limit of 3% that was set beforehand, as do its trends. It had no case like this one, so this counts as unchecked.", "Vertical affinities and the other thresholds have no check of their own."], "check_of_the_search": "120 of these molecules, of up to 25 atoms, were drawn at random and calculated again from other starts, with twice the search. Of 63 main-group ones, 59 kept their ionisation energies and adiabatic affinity within 0.05 eV (about 0.5% of an ionisation energy), and in 1 a value changed by over 0.2 eV or only one search found the ion. Of 57 with a transition metal, 54 kept their ionisation energies and adiabatic affinity within 0.05 eV (about 0.5% of an ionisation energy), and in none a value changed by over 0.2 eV or only one search found the ion.", "check_in_a_second_code": "Psi4 1.11 repeated ωB97M-V's single points for 56 small molecules drawn at random, from its own first guess and with no search for the electronic state. Of 99 adiabatic ionisation energies and affinities, 88 agree within 0.02 eV (about 0.2% of an ionisation energy, or 1% of an affinity), and 9 differ by over 0.1 eV. In 8 of those Psi4's total energies are the higher, as they would be if it stopped in a higher state. The median difference is 0.3 meV. ", "doubts": ["Some of these results are doubtful; see the notes after them."], "ionisation": {"vertical_ionisation_energy": {"eV": {"ωB97M-V": 11.67, "PBE0-D3(BJ)": 11.63, "r²SCAN-D4": 11.49, "B2GP-PLYP-D3(BJ)": 11.85, "CCSD(T)": 11.9}, "agreement": "They agree on its sign, and span 0.41 eV (4% of ωB97M-V's).", "of_which_eV": {"spin–orbit": -0.04}}, "adiabatic_ionisation_energy": {"eV": {"ωB97M-V": 11.03, "PBE0-D3(BJ)": 10.96, "r²SCAN-D4": 10.9, "B2GP-PLYP-D3(BJ)": 11.19, "CCSD(T)": 11.22}, "agreement": "They agree on its sign, and span 0.32 eV (3% of ωB97M-V's).", "of_which_eV": {"zero-point": 0.0, "spin–orbit": -0.01}}, "the_ion's_relaxation_from_the_neutral's_structure_in_ωB97M-V_eV": -0.67, "the_orbital_that_is_emptied_in_ωB97M-V": {"percent_on": {"S 3p": 69, "W 5d": 15, "F 2p": 13}, "rms_radius_Å": 1.6, "without_that_electron_it_is_a": "doublet"}}, "attachment": {"vertical_electron_affinity": {"eV": {"ωB97M-V": 2.02, "PBE0-D3(BJ)": 1.88, "r²SCAN-D4": 1.6, "B2GP-PLYP-D3(BJ)": 1.72, "CCSD(T)": 1.86}, "agreement": "They agree on its sign, and span 0.42 eV (21% of ωB97M-V's).", "of_which_eV": {"spin–orbit": 0.06}}, "adiabatic_electron_affinity": {"eV": {"ωB97M-V": 2.46, "PBE0-D3(BJ)": 2.28, "r²SCAN-D4": 2.05, "B2GP-PLYP-D3(BJ)": 2.19, "CCSD(T)": 2.35}, "agreement": "They agree on its sign, and span 0.41 eV (17% of ωB97M-V's).", "of_which_eV": {"zero-point": 0.04, "spin–orbit": 0.01}}, "anion's_vertical_detachment_energy": {"eV": {"ωB97M-V": 3.0, "PBE0-D3(BJ)": 2.83, "r²SCAN-D4": 2.52, "B2GP-PLYP-D3(BJ)": 2.64, "CCSD(T)": 2.79}, "agreement": "They agree on its sign, and span 0.48 eV (16% of ωB97M-V's).", "of_which_eV": {"spin–orbit": 0.04}}, "the_ion's_relaxation_from_the_neutral's_structure_in_ωB97M-V_eV": -0.44, "the_extra_electron's_orbital_in_the_relaxed_anion_in_ωB97M-V": {"percent_on": {"W 5d": 72, "F 2p": 22, "beyond the free atoms' filled and partly filled shells": 6}, "rms_radius_Å": 1.3, "without_that_electron_it_is_a": "singlet"}}, "breaking": {"a_threshold_is": "The least energy that an electron has to bring, for two parts at rest in their lowest forms. An ion can appear later than that, since no barrier or rate of breaking is calculated, and attachment happens only at the molecule's resonances, which aren't calculated either. A negative threshold means that the step gives out energy. To break a bond into neutrals or an ion pair, an electron usually has to excite the molecule first, which can take several eV more than the energy given. Only the breaks that are listed were calculated, and another, such as one within a ligand or the loss of H2 or HX, may need less.", "breaks": [{"parts": [{"species": "WF4", "name": "tungsten tetrafluoride", "spins": {"WF4": "singlet", "WF4⁺": "doublet", "WF4⁻": "doublet"}, "in_ωB97M-V_eV": {"adiabatic ionisation energy": 9.06, "adiabatic electron affinity": 2.03}}, {"species": "S", "name": "sulfur atom", "spins": {"S": "triplet", "S⁺": "quartet", "S⁻": "doublet"}, "in_ωB97M-V_eV": {"adiabatic ionisation energy": 10.38, "adiabatic electron affinity": 2.13}}], "thresholds": [{"bond dissociation energy at 0 K": "WSF4 → WF4 + S", "eV": {"ωB97M-V": 4.63, "PBE0-D3(BJ)": 5.01, "r²SCAN-D4": 5.33, "B2GP-PLYP-D3(BJ)": 5.13, "CCSD(T)": 4.85}, "agreement": "They agree on its sign, and span 0.70 eV (15% of ωB97M-V's).", "of_which_eV": {"zero-point": -0.07, "spin–orbit": -0.13}}, {"dissociative ionisation": "e⁻ + WSF4 → WF4⁺ + S + 2 e⁻", "eV": {"ωB97M-V": 13.69, "PBE0-D3(BJ)": 13.82, "r²SCAN-D4": 14.02, "B2GP-PLYP-D3(BJ)": 14.09, "CCSD(T)": 13.95}, "agreement": "They agree on its sign, and span 0.40 eV (3% of ωB97M-V's).", "of_which_eV": {"zero-point": -0.06, "spin–orbit": -0.06}, "dissociation_energy_of_WSF4⁺_into_these_in_ωB97M-V_eV": 2.67}, {"dissociative ionisation": "e⁻ + WSF4 → WF4 + S⁺ + 2 e⁻", "eV": {"ωB97M-V": 15.01, "PBE0-D3(BJ)": 15.41, "r²SCAN-D4": 15.7, "B2GP-PLYP-D3(BJ)": 15.39, "CCSD(T)": 15.1}, "agreement": "They agree on its sign, and span 0.69 eV (5% of ωB97M-V's).", "of_which_eV": {"zero-point": -0.07, "spin–orbit": -0.12}, "dissociation_energy_of_WSF4⁺_into_these_in_ωB97M-V_eV": 3.99}, {"dissociative attachment": "e⁻ + WSF4 → WF4⁻ + S", "eV": {"ωB97M-V": 2.59, "PBE0-D3(BJ)": 3.02, "r²SCAN-D4": 3.41, "B2GP-PLYP-D3(BJ)": 3.14, "CCSD(T)": 2.8}, "agreement": "They agree on its sign, and span 0.82 eV (32% of ωB97M-V's).", "of_which_eV": {"zero-point": -0.12, "spin–orbit": -0.12}, "dissociation_energy_of_WSF4⁻_into_these_in_ωB97M-V_eV": 5.05}, {"dissociative attachment": "e⁻ + WSF4 → WF4 + S⁻", "eV": {"ωB97M-V": 2.5, "PBE0-D3(BJ)": 2.94, "r²SCAN-D4": 3.2, "B2GP-PLYP-D3(BJ)": 3.13, "CCSD(T)": 2.83}, "agreement": "They agree on its sign, and span 0.70 eV (28% of ωB97M-V's).", "of_which_eV": {"zero-point": -0.07, "spin–orbit": -0.15}, "dissociation_energy_of_WSF4⁻_into_these_in_ωB97M-V_eV": 4.96}, {"ion pair": "e⁻ + WSF4 → WF4⁺ + S⁻ + e⁻", "eV": {"ωB97M-V": 11.56, "PBE0-D3(BJ)": 11.75, "r²SCAN-D4": 11.89, "B2GP-PLYP-D3(BJ)": 12.09, "CCSD(T)": 11.93}, "agreement": "They agree on its sign, and span 0.53 eV (5% of ωB97M-V's).", "of_which_eV": {"zero-point": -0.06, "spin–orbit": -0.08}}]}, {"parts": [{"species": "WSF3", "name": "trifluorosulfidotungsten", "spins": {"WSF3": "doublet", "WSF3⁺": "singlet", "WSF3⁻": "singlet"}, "in_ωB97M-V_eV": {"adiabatic ionisation energy": 8.1, "adiabatic electron affinity": 2.38}}, {"species": "F", "name": "fluorine atom", "spins": {"F": "doublet", "F⁺": "triplet", "F⁻": "singlet"}, "in_ωB97M-V_eV": {"adiabatic ionisation energy": 17.43, "adiabatic electron affinity": 3.34}}], "thresholds": [{"bond dissociation energy at 0 K": "WSF4 → WSF3 + F", "eV": {"ωB97M-V": 5.31, "PBE0-D3(BJ)": 5.3, "r²SCAN-D4": 5.61, "B2GP-PLYP-D3(BJ)": 5.48, "CCSD(T)": 5.4}, "agreement": "They agree on its sign, and span 0.31 eV (6% of ωB97M-V's).", "of_which_eV": {"zero-point": -0.09, "spin–orbit": -0.03}}, {"dissociative ionisation": "e⁻ + WSF4 → WSF3⁺ + F + 2 e⁻", "eV": {"ωB97M-V": 13.41, "PBE0-D3(BJ)": 13.32, "r²SCAN-D4": 13.51, "B2GP-PLYP-D3(BJ)": 13.31, "CCSD(T)": 13.36}, "agreement": "They agree on its sign, and span 0.20 eV (1% of ωB97M-V's).", "of_which_eV": {"zero-point": -0.06, "spin–orbit": -0.03}, "dissociation_energy_of_WSF4⁺_into_these_in_ωB97M-V_eV": 2.38}, {"dissociative ionisation": "e⁻ + WSF4 → WSF3 + F⁺ + 2 e⁻", "eV": {"ωB97M-V": 22.74, "PBE0-D3(BJ)": 22.73, "r²SCAN-D4": 23.13, "B2GP-PLYP-D3(BJ)": 22.85, "CCSD(T)": 22.72}, "agreement": "They agree on its sign, and span 0.41 eV (2% of ωB97M-V's).", "of_which_eV": {"zero-point": -0.09, "spin–orbit": -0.03}, "dissociation_energy_of_WSF4⁺_into_these_in_ωB97M-V_eV": 11.71}, {"dissociative attachment": "e⁻ + WSF4 → WSF3⁻ + F", "eV": {"ωB97M-V": 2.93, "PBE0-D3(BJ)": 3.15, "r²SCAN-D4": 3.55, "B2GP-PLYP-D3(BJ)": 3.23, "CCSD(T)": 2.98}, "agreement": "They agree on its sign, and span 0.62 eV (21% of ωB97M-V's).", "of_which_eV": {"zero-point": -0.11, "spin–orbit": -0.06}, "dissociation_energy_of_WSF4⁻_into_these_in_ωB97M-V_eV": 5.39}, {"dissociative attachment": "e⁻ + WSF4 → WSF3 + F⁻", "eV": {"ωB97M-V": 1.98, "PBE0-D3(BJ)": 2.08, "r²SCAN-D4": 2.32, "B2GP-PLYP-D3(BJ)": 2.13, "CCSD(T)": 2.06}, "agreement": "They agree on its sign, and span 0.34 eV (17% of ωB97M-V's).", "of_which_eV": {"zero-point": -0.09, "spin–orbit": -0.03}, "dissociation_energy_of_WSF4⁻_into_these_in_ωB97M-V_eV": 4.44}, {"ion pair": "e⁻ + WSF4 → WSF3⁺ + F⁻ + e⁻", "eV": {"ωB97M-V": 10.08, "PBE0-D3(BJ)": 10.1, "r²SCAN-D4": 10.23, "B2GP-PLYP-D3(BJ)": 9.96, "CCSD(T)": 10.02}, "agreement": "They agree on its sign, and span 0.27 eV (3% of ωB97M-V's).", "of_which_eV": {"zero-point": -0.06, "spin–orbit": -0.02}}]}], "notes": ["In ωB97M-V the lowest dissociative ionisation here is e⁻ + WSF4 → WSF3⁺ + F + 2 e⁻, at 13.41 eV. It's the lowest in the other methods too.", "In ωB97M-V the lowest dissociative attachment here is e⁻ + WSF4 → WSF3 + F⁻, at 1.98 eV. It's the lowest in the other methods too."]}, "structures": [{"species": "WSF4", "spin": "singlet", "starts_relaxed": {"by the learned potential": 16, "by DFT": 5}, "in_ωB97X-D3(BJ)": {"parts": [{"part": "W", "count": 1, "Hirshfeld_charge_e": 0.82}, {"part": "S", "count": 1, "distances_Å": {"W–S": 2.077}, "Hirshfeld_charge_e": -0.08}, {"part": "F", "count": 4, "distances_Å": {"W–F": 1.85}, "Hirshfeld_charge_e": -0.19}], "angles_degrees": {"F–W–F": [86, 148, 149], "F–W–S": [106]}, "zero_point_energy_eV": 0.312, "harmonic_wavenumbers_cm⁻¹": "128 214 214 244 244 253 341 628 636 698 698 732", "atoms_Å": "W 0.000 0.000 0.000; S -1.577 -0.036 -1.351; F -0.538 -1.050 1.425; F -0.325 1.440 1.116; F 1.088 -1.423 -0.462; F 1.299 1.068 -0.772"}}, {"species": "WSF4⁺", "spin": "doublet", "⟨S²⟩_in_ωB97M-V": 0.76, "starts_relaxed": {"by the learned potential": 22, "by DFT": 10}, "in_ωB97X-D3(BJ)": {"parts": [{"part": "W", "count": 1, "Hirshfeld_charge_e": 1.06, "Hirshfeld_spin": 0.02}, {"part": "S", "count": 1, "distances_Å": {"W–S": 2.234}, "Hirshfeld_charge_e": 0.26, "Hirshfeld_spin": 0.89}, {"part": "F", "count": 2, "distances_Å": {"W–F": 1.796}, "Hirshfeld_charge_e": -0.07, "Hirshfeld_spin": -0.01}, {"part": "F", "count": 2, "distances_Å": {"W–F": 1.813}, "Hirshfeld_charge_e": -0.09, "Hirshfeld_spin": 0.05}], "angles_degrees": {"F–W–F": [92, 128, 172], "F–W–S": [86, 116]}, "zero_point_energy_eV": 0.308, "harmonic_wavenumbers_cm⁻¹": "125 137 177 208 208 260 286 466 744 763 794 798", "atoms_Å": "W 0.000 0.000 0.000; S -1.176 0.451 -1.845; F -0.803 -1.049 1.217; F -0.764 1.492 0.692; F 0.625 -1.436 -0.914; F 1.640 0.727 0.095"}}, {"species": "WSF4⁻", "spin": "doublet", "⟨S²⟩_in_ωB97M-V": 0.76, "starts_relaxed": {"by the learned potential": 22, "by DFT": 9}, "in_ωB97X-D3(BJ)": {"parts": [{"part": "W", "count": 1, "Hirshfeld_charge_e": 0.54, "Hirshfeld_spin": 0.85}, {"part": "S", "count": 1, "distances_Å": {"W–S": 2.131}, "Hirshfeld_charge_e": -0.36, "Hirshfeld_spin": -0.04}, {"part": "F", "count": 4, "distances_Å": {"W–F": 1.921}, "Hirshfeld_charge_e": -0.29, "Hirshfeld_spin": 0.05}], "angles_degrees": {"F–W–F": [83, 84, 141], "F–W–S": [110]}, "zero_point_energy_eV": 0.271, "harmonic_wavenumbers_cm⁻¹": "91 172 173 226 247 248 251 556 564 599 599 638", "atoms_Å": "W 0.000 0.000 0.000; S -1.660 -0.087 -1.333; F -0.369 -1.051 1.565; F -0.220 1.478 1.206; F 1.225 -1.423 -0.402; F 1.378 1.104 -0.754"}}], "notes_on_the_results": {"doubts": ["ωB97M-V is 0.36 eV from CCSD(T) for e⁻ + WSF4 → WF4⁺ + S⁻ + e⁻, so the main value is unsure.", "CCSD(T) is unsure, since its triples move it by 0.66 eV for e⁻ + WSF4 → WF4⁻ + S."]}, "run_times": ["search over shapes, conformers and spins, with the learned potential OrbMol-v2, 2 runs (5 to 6 atoms): 14 to 16 s each on 4 vCPUs (AMD EPYC).", "ωB97X-D3(BJ) relaxations of a neutral species, with its vibrations, and its single points in four functionals and with spin–orbit coupling, and its ions at that structure, its Hartree–Fock orbitals and its dipole in small fields, in PySCF, 2 runs (5 to 6 atoms): 680 to 840 s each on 8 vCPUs (AMD EPYC).", "CCSD(T) in a quadruple-zeta basis, in PySCF, 6 runs (6 atoms): 392 to 2,097 s each on 32 vCPUs (AMD EPYC, Intel Xeon).", "search over the ions' shapes, conformers and spins, with the learned potential OrbMol-v2, 3 runs (5 to 6 atoms): 23 to 27 s each on 4 vCPUs (AMD EPYC, Intel Xeon).", "ωB97X-D3(BJ) relaxations of a cation, with its vibrations, and its single points in four functionals and with spin–orbit coupling, in PySCF, 2 runs (5 to 6 atoms): 329 to 703 s each on 8 vCPUs (AMD EPYC, Intel Xeon).", "ωB97X-D3(BJ) relaxations of an anion, with its vibrations, and its single points in four functionals and with spin–orbit coupling, in PySCF, 2 runs (5 to 6 atoms): 783 to 1,029 s each on 8 vCPUs (AMD EPYC).", "ωB97X-D3(BJ) relaxations of a neutral species, with its vibrations, and its single points in four functionals and with spin–orbit coupling, and its ions at that structure, its Hartree–Fock orbitals and its dipole in small fields, in PySCF, 3 runs (1 to 5 atoms): 14 to 669 s each on 4 vCPUs (AMD EPYC).", "CCSD(T) in a quadruple-zeta basis, in PySCF, 12 runs (5 atoms): 186 to 1,738 s each on 16 vCPUs (AMD EPYC, Intel Xeon).", "ωB97X-D3(BJ) relaxations of a cation, with its vibrations, and its single points in four functionals and with spin–orbit coupling, in PySCF, 3 runs (1 to 5 atoms): 10 to 489 s each on 4 vCPUs (AMD EPYC).", "ωB97X-D3(BJ) relaxations of an anion, with its vibrations, and its single points in four functionals and with spin–orbit coupling, in PySCF, 3 runs (1 to 5 atoms): 13 to 1,128 s each on 4 vCPUs (AMD EPYC).", "CCSD(T) in a quadruple-zeta basis, in PySCF, 6 runs (1 atoms): 6 to 8 s each on 4 vCPUs (AMD EPYC)."]}